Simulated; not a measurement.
{"formula": "BaAg2TiF8", "space_group": "P2/m", "property": "band gap", "method": {"name": "HSE06, without phonons or spin–orbit coupling, but for the values that name the coupling", "program": "dft", "known_error": "In our tests on nine compounds of Cu with an early transition metal, HSE06 was usually too wide, by 0.3 eV on average, and in two such oxides of Ag it was within 0.25."}, "notes": ["HSE06's band edges were sought on its k-mesh, at points where the ground state's bands lie at or near their edges, and where its own levels pointed to a narrower gap. So a place that symmetry doesn't fix is usually taken from those bands, and is only rough.", "Coordinates of k are in the reciprocal axes of the conventional cell."], "values": {"band_gap_eV": 3.73, "gap_type": "indirect", "valence_top_at": "near k = (0.22, 0, 0.11)", "conduction_bottom_at": "zone-boundary point k = (0.5, 0, −0.5)", "least_direct_gap_eV": 3.81, "least_direct_gap_at": "Γ", "band_gap_with_spin_orbit_eV": 3.68}, "structure": {"cell": {"a": 4.525, "b": 7.607, "c": 5.509, "beta": 96.06}, "sites": [["Ag", "2i", 0, 0.2541, 0], ["Ba", "1g", 0.5, 0, 0.5], ["Ti", "1h", 0.5, 0.5, 0.5], ["F", "2m", 0.0209, 0, 0.7538], ["F", "2n", 0.1547, 0.5, 0.2824], ["F", "4o", 0.3648, 0.3182, 0.6931]], "relaxed_in": "r²SCAN", "starting_structure": "a calculated one from the Alexandria database"}, "ground_state": {"method": "r²SCAN", "program": "dft", "energy_above_hull_meV_per_atom": 79, "band_gap_eV": 2.18, "magnetic_order": "none"}, "notes_on_the_results": {"notes": ["The gap with spin–orbit coupling is HSE06's, less the 0.05 eV that the coupling takes from the gap in r²SCAN on this structure."]}, "run_times": {"this_property": ["HSE06 single point with band energies (12 atoms, 48 k-points, bands at 5 k-points): 16 s on 16 vCPUs (AMD EPYC).", "r²SCAN+SOC single point with band energies (12 atoms, 48 k-points, with a search for the band edges over many further k-points): 11 s on 16 vCPUs (AMD EPYC).", "Together these used 7.2 vCPU-minutes.", "Of these, the runs added for a study of the band edges with spin–orbit coupling (methods run: r²SCAN+SOC) used 2.9 vCPU-minutes.", "A calculation may also rest on runs that weren't added for it."]}}